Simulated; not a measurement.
{"formula": "Pb3MgBr8", "space_group": "R-3m", "property": "one free layer's structure and bands, and the energy to peel it off the crystal", "method": {"name": "r²SCAN+rVV10, with HSE06 for the gap that is marked so", "program": "dft", "known_error": "In our tests its exfoliation energies lay within the wide scatter of measurements for three crystals and 35% under the one measurement for a fourth, the gaps of 11 monolayers were on average a fifth narrower than tunnelling spectra give on a substrate (which itself narrows them), and the ionisation energies of three dichalcogenides were within 0.15 eV of the usual values on a substrate, so that with the narrow gaps their affinities came out 0.4 to 0.6 eV too large, while wide-gap BN's ionisation energy was 1.5 eV too small. Those tests were all without HSE06."}, "notes": ["The layer's other figures leave out spin–orbit coupling.", "The shortest contact between the crystal's layers is Br–Br.", "The layer was relaxed with about 14 Å of vacuum between its images, keeping its symmetry, and wasn't tested for distortions or unstable vibrations. Its cell is converged to about 0.3% by its stress, with any steps made between relaxations in fixed cells.", "The space group and the ground state are the bulk crystal's, as are the sizes of the errors in the later notes, though their warnings about the method hold for the layer too.", "The remaining notes are on the crystal's structure and ground state.", "Without spin–orbit coupling, the gap in r²SCAN+rVV10 of a halide of Tl or Pb is typically about 10% too narrow.", "With spin–orbit coupling a gap in r²SCAN+rVV10 is usually too narrow, so it needn't be nearer the real one than the gap without."], "caution": "Some of these results are doubtful; see the notes after them.", "values": {"exfoliation_energy_meV_per_Å2": 10.3, "exfoliation_energy_meV_per_atom": 55, "exfoliation_energy_from_a_better_stacking_meV_per_Å2": 10.9, "layer_band_gap_eV": 3.34, "layer_gap_is_direct": false, "layer_least_direct_gap_eV": 3.84, "layer_valence_top_at": "a point 0.8 of the way from Γ to K", "layer_conduction_bottom_at": "Γ", "layer_band_gap_hse06_eV": 3.8, "layer_band_gap_with_spin_orbit_eV": 2.84, "layer_ionisation_energy_eV": 7.14, "layer_electron_affinity_eV": 3.8, "layer_magnetic_order": "none", "layer_thickness_between_outermost_nuclei_Å": 3.51, "layer_strain_when_freed_percent": -0.5, "layer_spacing_in_the_crystal_Å": 6.32, "shortest_contact_between_layers_Å": 3.77}, "structure": {"free_layer": {"layer_group_in_its_standard_setting": "p-3m1", "cell": {"a": 8.525, "b": 8.525, "gamma": 120.0}, "columns": ["element", "x", "y", "height_Å"], "atoms": [["Pb", 0.0, 0.5, 0.0], ["Pb", 0.5, 0.0, 0.0], ["Pb", 0.5, 0.5, 0.0], ["Mg", 0.0, 0.0, 0.0], ["Br", 0.6667, 0.3333, -1.753], ["Br", 0.1494, 0.2988, -1.577], ["Br", 0.1494, 0.8506, -1.577], ["Br", 0.7012, 0.8506, -1.577], ["Br", 0.2988, 0.1494, 1.577], ["Br", 0.8506, 0.1494, 1.577], ["Br", 0.8506, 0.7012, 1.577], ["Br", 0.3333, 0.6667, 1.753]], "relaxed_in": "r²SCAN+rVV10"}, "bulk_crystal": {"cell": {"a": 8.564, "c": 18.965}, "sites": [["Pb", "9d", 0.5, 0, 0.5], ["Mg", "3b", 0, 0, 0.5], ["Br", "6c", 0, 0, 0.2567], ["Br", "18h", 0.1498, 0.8502, 0.5828]], "relaxed_in": "r²SCAN+rVV10", "starting_structure": "a calculated one from the Alexandria database"}}, "ground_state": {"method": "r²SCAN+rVV10", "program": "dft", "energy_above_hull_meV_per_atom": 48, "magnetic_order": "none"}, "notes_on_the_results": {"notes": ["By an estimate from runs of rigid layers, the crystal would gain 0.6 meV/Å² by sliding its layers to another stacking.", "Where the edges lie is less sure than the gap, since other valleys may come close.", "In HSE06, by the DFT code, at the same positions and without spin–orbit coupling, the layer's gap is 3.80 eV, indirect by 0.52 eV. The crystal's gap in HSE06 is 3.67 eV.", "In the DFT code's r²SCAN+rVV10, the layer's gap is 2.84 eV with spin–orbit coupling and 3.34 eV without."]}, "run_times": {"this_property": ["r²SCAN+rVV10 single point, 9 runs (12 atoms): from 10 s to 25 s (both of those: 45 k-points) on 4 vCPUs, summing to 3.0 min.", "r²SCAN+rVV10 single point (12 atoms, 45 k-points): 13 s on 16 vCPUs (Intel Xeon).", "r²SCAN+rVV10 relaxation in a fixed cell, 3 runs (12 atoms, 9 k-points, cell with vacuum): from 10 s to 28 s (both of those: 4 steps) on 4 vCPUs, summing to 50 s.", "r²SCAN+rVV10 single point with band energies, 8 runs (12 atoms, 9 k-points, cell with vacuum): from 12 s (bands at 44 k-points) to 38 s (bands at 46 k-points) on 16 vCPUs, summing to 2.5 min.", "HSE06 single point with band energies (12 atoms, 9 k-points, bands at 3 k-points, cell with vacuum): 35 s on 32 vCPUs (Intel Xeon).", "HSE06 single point with band energies (12 atoms, 16 k-points, bands at 3 k-points): 16 s on 16 vCPUs (AMD EPYC).", "r²SCAN+rVV10+SOC single point with band energies, 2 runs (12 atoms, 9 k-points, cell with vacuum): 16 s (bands at 12 k-points) and 23 s (with a search for the band edges over many further k-points) on 16 vCPUs (Intel Xeon).", "Together these used 93 vCPU-minutes."]}}